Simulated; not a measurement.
{"film": "amorphous SiO₂", "gas": "Cl₂", "method": "Plane-wave PAW DFT in VASP 6.6.1, at Γ, in fixed periodic cells with one neutral molecule or atom of the gas. The learned potential PET-MAD-S 1.6, with D3, proposed the sites and paths, and chose the optimiser's steps. Any structure here was then relaxed on r²SCAN+rVV10's own forces, with a cutoff of 400 eV and VASP's standard PAW datasets for most non-metals. Those settings also gave the vibrations, and leave multiple bonds such as N₂'s about 1% too long. Energies are single points at those structures, with more accurate datasets and a cutoff of 600 eV, in r²SCAN+rVV10, rev-vdW-DF2, PBE0-D3(BJ) and r²SCAN. The last lacks long-range dispersion, and any of them may prefer another site or path than the first's. Spin is assumed to be absent. Energies have no zero-point or thermal term, unless they say so.", "cells": "The film is modelled by 6 periodic cells, with no surface, which were chosen from 12 for a low energy, a wide gap and few dangling bonds. First the learned potential PET-MAD-S 1.6 quenched them from the melt at a median of about 80 K/ps, with springs to keep hot anions from pairing. r²SCAN, in an earlier build of our DFT code, then aged each by keeping whichever of over 100 local disturbances lowered it, and r²SCAN+rVV10 relaxed it to zero stress. This case tried 5 of them, with their atoms relaxed again in VASP.", "check_against_measurements": "This case has no verdict of its own. r²SCAN+rVV10's medians, with zero-point energy, were compared with measurements by marks that were set beforehand. For He, Ne, H₂, O₂, Ar and N₂ in plain, melt-quenched amorphous SiO₂ they're 0.07 eV from silica glass's heats of solution on average, and five bind too strongly. That passes the mark of 0.1 eV, but is 64% of their mean size, so it shows little more than that they're small. SiO₂ of ordinary density that was built by bond switching does the same.", "known_errors": "These are in r²SCAN+rVV10, with percentages of the values' mean size. A case's cells scatter by 0.12 eV (33%) on average, as a standard deviation, so a median of five is itself rough. In cells of 22 films, nearly all of light elements, eight k-points, relaxing at the final settings, or single points in a second code (our DFT code) each moved the value by at most 0.006 eV (under 2%) on average, as did eight copies of the cell with one molecule, in the learned potential. A harder search from another seed found a site more than 0.05 eV lower in 1 of 30 cells, by 0.38 eV (57% of that one).", "film_alone": {"atoms_in_a_cell": {"O": 72, "Si": 36}, "density_g_per_cm3": 2.27, "median_gap_at_Γ_eV": {"r²SCAN+rVV10": 6.23, "rev-vdW-DF2": 5.43, "PBE0-D3(BJ)": 8.24, "r²SCAN": 6.36}}, "definitions": "A cell's energy of solution is that of moving one molecule or atom from the vacuum to the lowest site found in that cell, and is negative where it binds. The gas has to stay whole, with no new covalent bond, though it may bind to a metal's ion, and H₂O, NH₃, HF and H₂ to any cation. The potential relaxed it from dozens of starts in each cell, and r²SCAN+rVV10 from the lowest few of those. A real film also has rare sites that cells so small lack, which could hold the first of a gas more tightly. The gas's vibrations are harmonic, with the film held. One whose force constant is negative or under 0.05 eV/Å² is listed as soft, and is raised to that wherever it's used. The film's strain energy is that of its atoms as they stand, with the gas taken away, minus the relaxed film's. Two of the film's atoms count as bonded up to 0.33 Å beyond their covalent radii's sum, but not a metal to a metal, Si or Ge, nor two cations that only share an edge. A bond is listed as broken or made only if their distance also changes by more than 0.5 Å.", "cells_with_a_value": 5, "free_gas_in_r²SCAN+rVV10": {"bonds_Å": [1.98], "wavenumbers_per_cm": [560]}, "median_energy_of_solution_eV": {"r²SCAN+rVV10": -0.58, "rev-vdW-DF2": -0.56, "PBE0-D3(BJ)": -0.58, "r²SCAN": -0.2}, "methods_with_dispersion_agree": {"on_the_sign": true, "spread_eV": 0.02, "as_a_percent_of_r²SCAN+rVV10's": 3}, "r²SCAN+rVV10's_median_with_the_gas's_zero-point_energy_eV": -0.57, "by_cell": {"cell 1": {"energy_above_the_free_gas_eV": {"r²SCAN+rVV10": -0.45, "rev-vdW-DF2": -0.34, "PBE0-D3(BJ)": -0.37, "r²SCAN": -0.01}, "r²SCAN+rVV10": {"zero-point_energy_above_the_free_gas's_eV": 0.03, "gas's_wavenumbers_per_cm": [60, 70, 80, 120, 140, 550], "gas's_bonds_Å": [1.98], "nearest_contacts_Å": "Cl···O 2.80, Cl···O 3.04, Cl···O 3.14, Cl···O 3.21, Cl···O 3.23, Cl···O 3.25", "gas's_Bader_charge": 0.0, "from_its_centre_to_the_untouched_film's_nearest_atom_Å": 3.0, "film's_largest_move_Å": "O 0.09", "film's_strain_energy_eV": 0.04, "film's_bonds_changed": "none", "gas's_atoms_from_its_centre_Å": "Cl -0.60 0.45 0.64; Cl 0.60 -0.45 -0.64", "film's_atoms_within_4_Å_of_that_centre": "O 2.10 2.18 -0.44; O -2.86 -0.51 -1.32; O 0.05 -2.66 1.98; O 2.03 1.66 2.07; O 0.10 -3.62 -0.48; O -1.52 -2.49 -2.27; O 1.44 1.56 -3.04; O 2.61 -0.93 2.50; O 2.28 -2.90 0.71; O -2.79 1.08 2.28; O -2.59 -2.74 0.09; Si -2.81 -2.11 -1.38; Si 0.85 -3.60 0.93; Si 2.51 2.77 1.01; O -3.47 1.78 -0.12; Si 2.34 2.42 -2.01; Si 2.26 0.50 3.17; O -1.89 -1.21 3.24"}}, "cell 2": {"energy_above_the_free_gas_eV": {"r²SCAN+rVV10": -0.63, "rev-vdW-DF2": -0.6, "PBE0-D3(BJ)": -0.6, "r²SCAN": -0.22}, "r²SCAN+rVV10": {"zero-point_energy_above_the_free_gas's_eV": 0.02, "gas's_wavenumbers_per_cm": [40, 50, 60, 70, 80, 540], "gas's_bonds_Å": [1.986], "nearest_contacts_Å": "Cl···O 2.90, Cl···O 3.37, Cl···O 3.39, Cl···O 3.44, Cl···O 3.50, Cl···O 3.50", "gas's_Bader_charge": 0.0, "from_its_centre_to_the_untouched_film's_nearest_atom_Å": 3.43, "film's_largest_move_Å": "O 0.05", "film's_strain_energy_eV": 0.01, "film's_bonds_changed": "none", "gas's_atoms_from_its_centre_Å": "Cl 0.03 0.26 0.96; Cl -0.03 -0.26 -0.96", "film's_atoms_within_4_Å_of_that_centre": "O -1.54 3.02 -0.51; O 2.00 -2.61 1.38; O 2.95 2.01 0.09; O 0.99 3.42 -1.22; O -0.22 -2.58 2.79; O 0.16 -1.28 -3.66; O -2.64 2.30 1.70; O 1.22 3.54 1.31; Si 2.09 3.40 -0.04; Si 1.38 -2.42 2.86"}}, "cell 3": {"energy_above_the_free_gas_eV": {"r²SCAN+rVV10": -0.63, "rev-vdW-DF2": -0.56, "PBE0-D3(BJ)": -0.59, "r²SCAN": -0.2}, "r²SCAN+rVV10": {"zero-point_energy_above_the_free_gas's_eV": 0.02, "gas's_wavenumbers_per_cm": [50, 50, 70, 110, 120, 550], "gas's_bonds_Å": [1.98], "nearest_contacts_Å": "Cl···O 3.11, Cl···O 3.12, Cl···O 3.28, Cl···O 3.30, Cl···O 3.38, Cl···O 3.44", "gas's_Bader_charge": 0.01, "from_its_centre_to_the_untouched_film's_nearest_atom_Å": 3.09, "film's_largest_move_Å": "O 0.04", "film's_strain_energy_eV": 0.01, "film's_bonds_changed": "none", "gas's_atoms_from_its_centre_Å": "Cl -0.13 0.91 0.36; Cl 0.13 -0.91 -0.36", "film's_atoms_within_4_Å_of_that_centre": "O 2.47 1.46 -1.25; O -1.91 -0.75 2.56; O -1.28 0.47 -3.00; O 1.20 -1.07 2.91; O -3.44 0.32 0.72; O 0.59 2.26 -2.94; Si -3.26 -0.95 1.70; O 3.65 -0.82 -0.87; O 2.79 -2.33 1.32; O -2.28 2.35 2.11; Si 1.89 2.70 -2.10; Si 1.74 -2.54 2.54"}}, "cell 4": {"energy_above_the_free_gas_eV": {"r²SCAN+rVV10": -0.58, "rev-vdW-DF2": -0.57, "PBE0-D3(BJ)": -0.58, "r²SCAN": -0.24}, "r²SCAN+rVV10": {"zero-point_energy_above_the_free_gas's_eV": 0.02, "gas's_wavenumbers_per_cm": ["soft", 40, 60, 80, 90, 540], "gas's_bonds_Å": [1.99], "nearest_contacts_Å": "Cl···O 2.79, Cl···O 3.36, Cl···O 3.46, Cl···Si 3.61, Cl···O 3.66, Cl···O 3.71", "gas's_Bader_charge": -0.01, "from_its_centre_to_the_untouched_film's_nearest_atom_Å": 3.34, "film's_largest_move_Å": "O 0.02", "film's_strain_energy_eV": 0.01, "film's_bonds_changed": "none", "gas's_atoms_from_its_centre_Å": "Cl -0.51 0.16 0.84; Cl 0.51 -0.16 -0.84", "film's_atoms_within_4_Å_of_that_centre": "O 1.24 -2.88 1.15; O 3.02 -1.07 1.65; O 1.52 3.34 -0.08; O -1.78 0.52 3.29; Si 2.80 -2.50 0.97"}}, "cell 5": {"energy_above_the_free_gas_eV": {"r²SCAN+rVV10": -0.36, "rev-vdW-DF2": -0.25, "PBE0-D3(BJ)": -0.26, "r²SCAN": 0.1}, "r²SCAN+rVV10": {"zero-point_energy_above_the_free_gas's_eV": 0.03, "gas's_wavenumbers_per_cm": [80, 100, 110, 120, 150, 540], "gas's_bonds_Å": [1.982], "nearest_contacts_Å": "Cl···O 2.52, Cl···O 2.88, Cl···O 3.08, Cl···O 3.09, Cl···O 3.14, Cl···Si 3.19", "gas's_Bader_charge": -0.02, "from_its_centre_to_the_untouched_film's_nearest_atom_Å": 3.02, "film's_largest_move_Å": "O 0.13", "film's_strain_energy_eV": 0.09, "film's_bonds_changed": "none", "gas's_atoms_from_its_centre_Å": "Cl -0.11 0.92 0.35; Cl 0.11 -0.92 -0.35", "film's_atoms_within_4_Å_of_that_centre": "O 0.75 -0.47 2.97; O 0.00 0.94 -2.98; O -1.69 -0.98 2.48; O -2.49 0.97 -2.00; O 3.35 -0.10 -0.78; O 0.94 -2.99 -1.52; O -1.24 3.12 -1.14; Si 2.11 0.42 2.82; O 3.03 -0.46 1.82; O 2.07 1.97 2.24; Si -2.62 2.29 -1.08; O -3.06 1.99 0.45; Si -0.45 -1.44 3.42; O 2.32 1.83 -2.32; Si -1.57 0.87 -3.33; Si 3.65 -1.07 0.47; Si 3.47 1.42 -1.29; O 3.08 -2.51 0.04"}}}, "run_times": ["r²SCAN+rVV10 relaxation and vibrations of the free gas, in VASP (2 atoms): 328 s on 16 vCPUs (AMD EPYC).", "single points in r²SCAN+rVV10, then rev-vdW-DF2, then r²SCAN, then PBE0-D3(BJ), in VASP, 16 runs (2 to 110 atoms): 321 to 3,928 s each on 16 vCPUs (AMD EPYC, Intel Xeon).", "r²SCAN+rVV10 relaxation of the film alone, in VASP, 10 runs (108 atoms): 171 to 956 s each on 16 vCPUs (AMD EPYC, Intel Xeon).", "the search for sites and paths with the learned potential PET-MAD-S 1.6, 5 runs (110 atoms): 2,264 to 4,085 s each on 16 vCPUs (AMD EPYC, Intel Xeon).", "r²SCAN+rVV10 relaxation of the gas at a site, in VASP, 16 runs (110 atoms): 125 to 369 s each on 16 vCPUs (AMD EPYC, Intel Xeon).", "r²SCAN+rVV10 search for the saddle at a top, in VASP, 11 runs (110 atoms): 302 to 5,204 s each on 16 vCPUs (AMD EPYC, Intel Xeon).", "r²SCAN+rVV10 relaxations from both sides of the highest top, in VASP, 5 runs (110 atoms): 712 to 1,912 s each on 16 vCPUs (AMD EPYC, Intel Xeon).", "single points in r²SCAN+rVV10, in VASP, 10 runs (108 atoms): 208 to 357 s each on 16 vCPUs (AMD EPYC, Intel Xeon).", "r²SCAN+rVV10 vibrations of the gas in the held film, in VASP, 10 runs (110 atoms): 559 to 1,563 s each on 16 vCPUs (AMD EPYC, Intel Xeon)."]}